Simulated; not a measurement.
{"fragment": "chd", "formula": "C6H8", "covered_by": "acac*, 4 in the cell, or 2.3 a nm²", "abbreviations": {"acac": "acetylacetonate, C5H7O2", "chd": "1,3-cyclohexadiene, C6H8"}, "face": "Mo(110)", "about": "Part of a network of reactions for the thermal atomic layer deposition of Mo on itself. The slab was cut from the crystal at rev-vdW-DF2's lattice (a = 3.149 Å), and is 6.7 Å thick, with its lowest 50% of atoms held. In rev-vdW-DF2's tests of this slab with Cl, CO and an adatom, a finer k-mesh than the energies' moved an energy of adsorption by up to 0.03 eV (1.5%), a wider cell (where the site was the same) by 0.02 eV (0.8%), and more held layers by 0.02 eV (0.9%), where the percentages are of those energies' mean size. ", "method": "Plane-wave PAW DFT in our DFT code. rev-vdW-DF2 made the structures and vibrations, from starts that learned potentials proposed, and r²SCAN+rVV10, optB88-vdW and RPBE are single points on those structures. optB88-vdW is close kin to rev-vdW-DF2, so their agreement shows little. RPBE has no dispersion, so it binds large fragments too weakly, to the slab and to each other. A star marks what is adsorbed. Energies are electronic, with no zero-point energy unless they say so. PET-MAD ran with D3 dispersion. The slab is Mo100, with its lowest 50 atoms held, in a cell of 1.75 nm² by 25 Å, with a dipole correction. Its k-mesh is 2×2 shifted for structures and 3×3 for energies, which are extrapolated from a Gaussian smearing of 0.2 eV. Each energy had a search for lower electronic states. rev-vdW-DF2's also tested for a magnet, and the other methods have spin only where it found one. In a bond or a structure the slab's atoms are marked (s) and the layer's (l), and z is from the slab's highest atom under the layer alone. Atoms count as bonded within 1.22 times the sum of their covalent radii plus 0.1 Å, and hollows of different stacking aren't told apart. Wavenumbers are with the slab held still, so by the reduced mass the stretch of a bond to one of its atoms is too low, by up to about half where that atom is much the lighter. The layer is held still too, so the stretch of a heavy atom's bond to one of its light atoms can be several times too low. The layer's copies are spectators, and whatever the equation names is added to them. Every structure has that same count, which stay whole on the slab but are arranged anew, and its energy is taken against the layer alone, as its own search arranged it, which needn't be the lowest way. What is added can squeeze the spectators into the rest of a small cell, which can cost more than on a wide face at this coverage. Only a metal atom that is added, bare or in a complex, may bond to spectators, and not if one of its ligands is their like. Any other bond to one counts as another species, and so as another step. Whether such a layer would form, or last at a process's temperature, isn't tested here.", "the_layer_alone_in_rev-vdW-DF2": {"copies_by_their_bonds": {"C to 1 Mo (×2); C to 2 Mo; O to 2 Mo (×2)": 3, "C to 2 Mo (×3); O to 2 Mo; O to 3 Mo": 1}}, "known_errors": ["Against 9 binding energies of H, O and small molecules on Ru, Rh and Ir, derived from measurements, the mean absolute error was 0.33 eV (29% of the mean size) in rev-vdW-DF2, 0.49 (43%) in r²SCAN+rVV10, 0.33 (29%) in optB88-vdW and 0.29 (25%) in RPBE. In rev-vdW-DF2, all of them were too strong. RPBE's error is mostly that of NH₃ and two alkanes, which it binds too weakly or not at all. In rev-vdW-DF2, 7 differences between them of over 0.2 eV (0.61 on average) were 25% off, and 100% had the right sign. So rev-vdW-DF2 missed our pass mark (0.2 eV and 25%, with differences under 50% off and 85% right in sign). Trends between faces are barely tested. No measured case had a halogen, a precursor or a large ligand, or was on Mo or a compound.", "That check is of clean faces. Among spectators only two values were checked, water's binding among O on Ru and CO's barrier to burning among O on Rh (with 0.44 of a layer, against the measured 0.5), and the mean absolute error was 0.18 eV (20% of the mean size) in rev-vdW-DF2, 0.33 (37%) in r²SCAN+rVV10, 0.18 (21%) in optB88-vdW and 0.27 (30%) in RPBE. These are too few for a pass.", "A lower arrangement may exist. A fragment that is no step's reactant has seldom had such a start.", "Of 161 random states and tops on covered faces, a search twice as long from another seed found one lower by over 0.1 eV for 29 (18%), by 1.12 eV at most, and only a higher one for 25. It found one for 1 of the 2 that had none.", "In 14 random cases with no spin in the narrower cells, VASP's r²SCAN+rVV10 gave the saddles' heights over their two ends within 0.008 eV of this program's on average (1.0% of their mean size), and 0.04 eV at worst."], "search": "The learned potential PET-MAD relaxed 73 starts, and then 32 changes to the lowest. Some were set aside, as it broke up (3 starts). Another learned potential relaxed the lowest again. DFT relaxed 4 of the proposed structures.", "reaction": "chd(g) → chd*", "its_energy_eV": {"covered": {"rev-vdW-DF2": -1.51, "r²SCAN+rVV10": -1.95, "optB88-vdW": -1.3, "RPBE": 0.89, "range": "2.84 eV, 201% of their mean size (0.65 eV without RPBE)", "signs": "differ, but only by RPBE's"}, "clean": {"rev-vdW-DF2": -2.67, "r²SCAN+rVV10": -3.04, "optB88-vdW": -2.45, "RPBE": -1.0}}, "rise_from_the_clean_face_eV": {"rev-vdW-DF2": 1.16, "r²SCAN+rVV10": 1.09, "optB88-vdW": 1.15, "RPBE": 1.89, "range": "0.80 eV, 60% of their mean size (0.07 eV without RPBE)", "signs": "agree"}, "in_rev-vdW-DF2": {"bonded": "C to 1 Mo (×2); C to 3 Mo; H to 1 Mo; C to 2 Mo", "bonded_on_the_clean_face": "C to 2 Mo (×2); C to 1 Mo (×2); H to 1 Mo (×2); C to 3 Mo", "bonds_to_the_slab_Å": {"C1–Mo(s)": [2.23], "C3–Mo(s)": [2.26], "C5–Mo(s)": [2.46, 2.47, 2.51], "H6–Mo(s)": [2.13], "C13–Mo(s)": [2.39, 2.69]}, "own_bonds_Å": {"C1–C3": 1.42, "C3–C5": 1.47, "C5–C7": 1.53, "C7–C10": 1.53, "C1–C13": 1.46, "C10–C13": 1.53}, "bader_charge_e": -0.9, "bader_charges_e": {"C1": -0.17, "C3": -0.23, "C5": -0.34, "C7": 0.01, "C10": 0.05, "C13": -0.28}, "work_function_eV": {"the_layer_alone": 3.74, "with_it": 3.39}, "wavenumbers_cm-1": "106 120 157 162 216 292 305 405 504 518 585 744 779 791 797 835 890 924 964 986 1023 1046 1089 1120 1159 1182 1210 1246 1279 1313 1346 1386 1418 1468 2565 2605 2876 2930 2968 2988 2993 3073", "to_the_nearest_spectators_Å": ["H11–H(l) 1.95", "H8–H(l) 2.03", "H14–O(l) 2.30"], "structure_Å": "C1 0.00 0.00 2.23; H2 -1.04 0.00 2.55; C3 0.71 1.22 2.05; H4 0.27 2.19 2.33; C5 2.16 1.13 1.78; H6 2.62 2.15 1.90; C7 2.95 0.08 2.55; H8 3.37 0.54 3.47; H9 3.88 -0.26 2.00; C10 2.11 -1.15 2.90; H11 2.69 -2.07 2.72; H12 1.86 -1.14 3.98; C13 0.80 -1.21 2.12; H14 0.22 -2.13 2.34; Mo(s) 0.69 0.08 0.11; Mo(s) 2.45 2.61 -0.17; Mo(s) 3.44 0.09 -0.11; Mo(s) 1.70 -2.48 -0.08; H(l) 4.33 -2.87 3.41; H(l) 5.30 1.10 3.69; O(l) -0.92 -3.99 1.60"}, "notes": ["Some of the clean face's values are from a cell of another width."], "run_times": ["a search for a fragment's layers with the learned potential PET-MAD (212 atoms): 4,289 s on 16 vCPUs (AMD EPYC).", "anneals by molecular dynamics, and relaxations with a learned potential, and not DFT (156 atoms): 136 s on one shared H100.", "relaxations with a learned potential, and not DFT, 2 runs (156 to 170 atoms): 3 s each on one shared H100.", "rev-vdW-DF2 relaxation of a slab in our DFT code, 8 runs (156 to 170 atoms): 393 to 811 s each on 16 vCPUs (AMD EPYC, Intel Xeon).", "a run of our DFT code that needed more memory, 4 runs (156 to 170 atoms): 280 to 365 s each on 16 vCPUs (AMD EPYC).", "rev-vdW-DF2 single point on a slab in our DFT code, with a search for lower electronic states, 4 runs (156 to 170 atoms): 426 to 719 s each on 32 vCPUs (AMD EPYC, Intel Xeon).", "a search for a fragment's poses with the learned potential PET-MAD (114 atoms): 567 s on 16 vCPUs (AMD EPYC).", "a search for a fragment's poses among spectators with the learned potential PET-MAD (170 atoms): 977 s on 16 vCPUs (AMD EPYC).", "r²SCAN+rVV10 single point on a slab in our DFT code, with a search for lower electronic states, 2 runs (156 to 170 atoms): 420 to 428 s each on 16 vCPUs (AMD EPYC, Intel Xeon).", "optB88-vdW single point on a slab in our DFT code, with a search for lower electronic states, 2 runs (156 to 170 atoms): 138 to 179 s each on 16 vCPUs (AMD EPYC).", "RPBE single point on a slab in our DFT code, with a search for lower electronic states, 2 runs (156 to 170 atoms): 133 to 149 s each on 16 vCPUs (AMD EPYC).", "rev-vdW-DF2 single point on a slab in our DFT code, with a search for lower electronic states (156 atoms): 78 s on 16 vCPUs (AMD EPYC).", "rev-vdW-DF2 force constants of an adsorbate by finite differences in our DFT code, 3 runs (170 atoms): 990 to 1,333 s each on 16 vCPUs (AMD EPYC)."]}